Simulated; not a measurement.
{"material": "amorphous Al₀.₆Pr₀.₄O₁.₅ on 4H-SiC", "family": "amorphous insulators on GaN and silicon carbide", "design": {"channel": "4H-SiC", "host": "Al", "guest": "Pr", "share": 0.4, "nitrogen": 0}, "what": "one cell of amorphous Al₀.₆Pr₀.₄O₁.₅", "formula": "Al25Pr17O63", "method": "Quenched from the melt with the learned potential PET-MAD, which also gave the vibrations, and relaxed with its cell in r²SCAN (our DFT code). The gap with vibrations is from one snapshot, so its difference from the gap at rest is noisy. A gap is at Γ. It passes over one filled level for every 20 anions, and up to as many empty ones that are spread over fewer than ten atoms. The optical permittivity is from r²SCAN in VASP.", "check_against_measurements": {"summary": "Barriers for holes were compared with 18 photoemission values from three groups, mostly of simple oxides on GaN. A change of insulator within one group's values was 0.63 eV off, against 1.03 eV for predicting no change, but among the metal oxides alone it was hardly better than predicting no change. Barriers for electrons failed the same check (1.6 eV off, no better than no change), and oxynitrides, the interface's own dipole and the other properties are unchecked.", "properties": {"barrier for holes": {"bar": "missed, with an error in a change of 0.63 eV, where 0.5 was allowed and predicting no change gives 1.03", "least_change_taken_as_resolved": "0.65 eV"}}, "failed": {"barrier for electrons": "an error in a change of 1.63 eV, against a bar of 0.50 and 1.60 for predicting no change"}}, "known_limit": "Against 12 measured cases on GaN and SiC, ten of this method's conduction edges were within about 0.8 eV, as often high as low. MgO's was about 3 eV too low, and that of an oxide of Al and Ti 1.5 eV too high. So a change in the barrier for electrons between insulators was no better than predicting none. Where our DFT code holds a lanthanide's 4f shell in the core, it uses pslibrary's PAW files with an added f projector. That projector was set by agreement with VASP, so a repeat in VASP isn't wholly independent.", "caveats": ["The learned potential treated Pr as La. DFT has Pr with its 4f shell in the core, so the edges leave out any 4f levels.", "By our own rule, a cell is partly crystallised if its cations' strongest Bragg peak is over half a perfect crystal's. Glassy ones have 0.15 to 0.4 of it, and some lie between.", "The hybrid's gaps of these glasses can miss those of real films by about 2 eV either way. Silica's is 9.9 eV against a measured 8.9 (Afanas'ev and Stesmans, 2000), and MgO's barriers on GaN are 2.3 eV for holes and 0.1 for electrons, against a measured 1.2 and 2.8 (Supardan and colleagues, 2019)."], "quench_ps": 13.8, "partly_crystallised": false, "density_g_cm3": 4.652, "optical_permittivity_zz": 3.345, "gap_ev": {"r2scan": 4.158, "hse06": 5.153, "dielectric_dependent_pbe0": 6.34, "dielectric_dependent_pbe0_with_vibrations": 5.912}, "cations": {"Al": {"anions_around": 4.16, "median_bond_angstrom": 1.775}, "Pr": {"anions_around": 6.882, "median_bond_angstrom": 2.457}}, "largest_force_left_ev_angstrom": 0.019, "structure_from_learned_potential": {"lattice_angstrom": [[11.385, 0.0, 0.0], [0.0, 11.385, 0.0], [0.0, 0.0, 11.385]], "sites_fractional": [["O", 0.0048, 0.5312, 0.2789], ["Al", 0.6628, 0.196, 0.0031], ["Al", 0.3511, 0.5739, 0.1193], ["Pr", 0.2868, 0.5518, 0.7465], ["Al", 0.1581, 0.1255, 0.7665], ["Al", 0.0752, 0.8773, 0.2586], ["O", 0.5265, 0.3074, 0.6966], ["O", 0.6541, 0.8901, 0.9478], ["O", 0.6275, 0.3459, 0.9828], ["O", 0.5553, 0.895, 0.6255], ["O", 0.1645, 0.1812, 0.1676], ["O", 0.8603, 0.9286, 0.1099], ["Pr", 0.7723, 0.0138, 0.2841], ["Pr", 0.3777, 0.8291, 0.3124], ["O", 0.4947, 0.1201, 0.6066], ["Pr", 0.412, 0.3154, 0.9435], ["Al", 0.6823, 0.4193, 0.4628], ["Pr", 0.6145, 0.0132, 0.7919], ["Al", 0.1514, 0.4258, 0.5359], ["Al", 0.0708, 0.9251, 0.6221], ["O", 0.1015, 0.9647, 0.1174], ["O", 0.6059, 0.6819, 0.8222], ["O", 0.9612, 0.6817, 0.4535], ["O", 0.5909, 0.4338, 0.3353], ["O", 0.5917, 0.6486, 0.0393], ["Al", 0.9762, 0.9915, 0.0296], ["Al", 0.8974, 0.8245, 0.4737], ["O", 0.8039, 0.3575, 0.6423], ["O", 0.1569, 0.7402, 0.3155], ["Pr", 0.4231, 0.5315, 0.4434], ["O", 0.4708, 0.4932, 0.8453], ["O", 0.7481, 0.8193, 0.4414], ["Pr", 0.6318, 0.706, 0.6078], ["O", 0.9912, 0.8638, 0.937], ["O", 0.037, 0.4794, 0.6272], ["Al", 0.1377, 0.482, 0.9965], ["O", 0.3777, 0.6303, 0.258], ["Al", 0.8981, 0.2028, 0.8677], ["Pr", 0.9947, 0.3133, 0.2627], ["O", 0.6583, 0.1398, 0.1484], ["O", 0.1549, 0.8096, 0.5557], ["O", 0.4292, 0.4418, 0.1044], ["O", 0.374, 0.953, 0.4806], ["Pr", 0.5108, 0.9697, 0.0748], ["Al", 0.2407, 0.0387, 0.1802], ["O", 0.5292, 0.1325, 0.9449], ["O", 0.819, 0.5944, 0.6883], ["O", 0.9793, 0.1398, 0.9933], ["O", 0.0062, 0.5485, 0.9521], ["Al", 0.1183, 0.2084, 0.0239], ["Pr", 0.3416, 0.8576, 0.6678], ["O", 0.013, 0.7485, 0.1563], ["O", 0.0605, 0.3533, 0.045], ["O", 0.1529, 0.9663, 0.7494], ["Pr", 0.2268, 0.8464, 0.9455], ["Al", 0.6202, 0.2133, 0.607], ["O", 0.3985, 0.9057, 0.859], ["Al", 0.4933, 0.6241, 0.9207], ["Al", 0.6779, 0.742, 0.9481], ["O", 0.6662, 0.2673, 0.4723], ["O", 0.8639, 0.3531, 0.8825], ["O", 0.2108, 0.1644, 0.9114], ["Al", 0.6599, 0.7524, 0.3283], ["O", 0.0983, 0.3097, 0.4483], ["O", 0.7593, 0.6427, 0.2763], ["O", 0.1919, 0.5591, 0.1198], ["O", 0.3888, 0.2668, 0.4564], ["O", 0.0639, 0.0564, 0.5449], ["O", 0.1998, 0.5625, 0.4743], ["O", 0.54, 0.7067, 0.4145], ["Al", 0.3874, 0.2616, 0.616], ["Pr", 0.2252, 0.1256, 0.447], ["Al", 0.8856, 0.4824, 0.6039], ["Pr", 0.9677, 0.6962, 0.7938], ["O", 0.1694, 0.7095, 0.7994], ["O", 0.3202, 0.9037, 0.1218], ["O", 0.0052, 0.1748, 0.7587], ["O", 0.1942, 0.969, 0.3137], ["O", 0.9552, 0.9027, 0.3537], ["O", 0.5964, 0.0438, 0.3929], ["O", 0.9301, 0.8583, 0.6227], ["O", 0.8863, 0.1747, 0.347], ["O", 0.6003, 0.8547, 0.2294], ["Al", 0.9206, 0.4258, 0.0013], ["Al", 0.1211, 0.6931, 0.4622], ["Al", 0.882, 0.5885, 0.3521], ["Pr", 0.6498, 0.4855, 0.1474], ["O", 0.2664, 0.1711, 0.6636], ["O", 0.8437, 0.4132, 0.1316], ["O", 0.8221, 0.699, 0.9692], ["O", 0.2429, 0.4304, 0.9052], ["O", 0.7631, 0.1372, 0.9011], ["O", 0.41, 0.6679, 0.6251], ["Al", 0.0969, 0.634, 0.2154], ["Al", 0.9079, 0.791, 0.0536], ["O", 0.7315, 0.1192, 0.6547], ["O", 0.3833, 0.0982, 0.2176], ["Al", 0.5185, 0.9981, 0.5147], ["Pr", 0.5222, 0.2189, 0.3088], ["Pr", 0.674, 0.4387, 0.7824], ["Pr", 0.9023, 0.1859, 0.5602], ["O", 0.8315, 0.4767, 0.4489], ["O", 0.3591, 0.6626, 0.9864], ["O", 0.6054, 0.5048, 0.5652], ["O", 0.2905, 0.3986, 0.611]]}, "structure_after_r2scan": {"lattice_angstrom": [[11.152, 0.206, -0.062], [0.206, 11.509, 0.005], [-0.062, 0.005, 11.346]], "sites_fractional": [["O", 0.0068, 0.5303, 0.2746], ["Al", 0.6618, 0.1969, 0.0059], ["Al", 0.3497, 0.5741, 0.1173], ["Pr", 0.2831, 0.5541, 0.7392], ["Al", 0.1608, 0.1235, 0.7666], ["Al", 0.0729, 0.8752, 0.2578], ["O", 0.5268, 0.3049, 0.7033], ["O", 0.6498, 0.8884, 0.9508], ["O", 0.6287, 0.3464, 0.981], ["O", 0.5616, 0.8959, 0.6323], ["O", 0.1563, 0.1784, 0.1712], ["O", 0.8562, 0.9366, 0.1094], ["Pr", 0.7757, 0.0181, 0.286], ["Pr", 0.3769, 0.8277, 0.3124], ["O", 0.4995, 0.1179, 0.6148], ["Pr", 0.4159, 0.3226, 0.9329], ["Al", 0.6894, 0.4136, 0.4716], ["Pr", 0.613, 0.0167, 0.7976], ["Al", 0.1543, 0.4238, 0.5344], ["Al", 0.0727, 0.922, 0.623], ["O", 0.0994, 0.9638, 0.1169], ["O", 0.6034, 0.6818, 0.8199], ["O", 0.9639, 0.6794, 0.4523], ["O", 0.5928, 0.4273, 0.34], ["O", 0.5942, 0.6443, 0.0365], ["Al", 0.9716, 0.9968, 0.0271], ["Al", 0.8971, 0.8209, 0.4762], ["O", 0.8064, 0.3651, 0.6314], ["O", 0.1582, 0.7375, 0.3139], ["Pr", 0.4271, 0.5355, 0.444], ["O", 0.4692, 0.4989, 0.8396], ["O", 0.745, 0.8127, 0.4467], ["Pr", 0.6316, 0.7037, 0.6071], ["O", 0.9876, 0.8703, 0.9341], ["O", 0.0441, 0.4858, 0.6294], ["Al", 0.1346, 0.4813, 0.9909], ["O", 0.3804, 0.6281, 0.2562], ["Al", 0.8934, 0.1992, 0.8616], ["Pr", 0.9968, 0.3146, 0.2594], ["O", 0.6544, 0.1424, 0.1522], ["O", 0.1609, 0.8071, 0.5535], ["O", 0.4297, 0.4411, 0.1007], ["O", 0.3779, 0.9546, 0.4831], ["Pr", 0.5079, 0.9766, 0.0783], ["Al", 0.2371, 0.0362, 0.1837], ["O", 0.5258, 0.1372, 0.9468], ["O", 0.8172, 0.5982, 0.6855], ["O", 0.9807, 0.1425, 0.9899], ["O", 0.9972, 0.5426, 0.9433], ["Al", 0.1194, 0.2078, 0.023], ["Pr", 0.3462, 0.8576, 0.6682], ["O", 0.011, 0.7519, 0.1542], ["O", 0.0635, 0.3534, 0.0434], ["O", 0.1582, 0.9654, 0.7495], ["Pr", 0.226, 0.849, 0.9448], ["Al", 0.6234, 0.2104, 0.6135], ["O", 0.3989, 0.9089, 0.8613], ["Al", 0.491, 0.6258, 0.9184], ["Al", 0.6743, 0.7413, 0.9472], ["O", 0.6682, 0.2635, 0.4789], ["O", 0.8579, 0.349, 0.8775], ["O", 0.2157, 0.164, 0.9117], ["Al", 0.6578, 0.7534, 0.3289], ["O", 0.0959, 0.3094, 0.4502], ["O", 0.756, 0.6427, 0.2724], ["O", 0.1892, 0.5594, 0.1134], ["O", 0.3859, 0.2579, 0.4586], ["O", 0.0625, 0.0504, 0.5433], ["O", 0.2051, 0.5581, 0.473], ["O", 0.538, 0.707, 0.415], ["Al", 0.3858, 0.2584, 0.6176], ["Pr", 0.2268, 0.12, 0.4469], ["Al", 0.8903, 0.4877, 0.6024], ["Pr", 0.9635, 0.6997, 0.7961], ["O", 0.1682, 0.7134, 0.7986], ["O", 0.3226, 0.9055, 0.1229], ["O", 0.0052, 0.1735, 0.7549], ["O", 0.1914, 0.9642, 0.3152], ["O", 0.9502, 0.8992, 0.3546], ["O", 0.6051, 0.0474, 0.4027], ["O", 0.933, 0.8528, 0.6258], ["O", 0.886, 0.1767, 0.3437], ["O", 0.5906, 0.8582, 0.2347], ["Al", 0.9173, 0.421, 0.9963], ["Al", 0.1259, 0.6911, 0.4614], ["Al", 0.8828, 0.5886, 0.3499], ["Pr", 0.6459, 0.4829, 0.151], ["O", 0.2654, 0.169, 0.6615], ["O", 0.8421, 0.4088, 0.1287], ["O", 0.8246, 0.7062, 0.9646], ["O", 0.2402, 0.4331, 0.8962], ["O", 0.7642, 0.1303, 0.9084], ["O", 0.4105, 0.6693, 0.623], ["Al", 0.0955, 0.6338, 0.2126], ["Al", 0.9038, 0.8, 0.0508], ["O", 0.7422, 0.1241, 0.6685], ["O", 0.3792, 0.0956, 0.2291], ["Al", 0.5234, 0.9981, 0.5195], ["Pr", 0.5238, 0.2187, 0.315], ["Pr", 0.6727, 0.4418, 0.7785], ["Pr", 0.9041, 0.189, 0.556], ["O", 0.8347, 0.4794, 0.4464], ["O", 0.3559, 0.6657, 0.9869], ["O", 0.6049, 0.5026, 0.5686], ["O", 0.294, 0.3959, 0.6127]]}, "run_times": ["r²SCAN and HSE06 on the channel's crystal in our DFT code (8 atoms): 8 s on 16 vCPUs (Intel Xeon).", "melt, quench and vibrations of the glass with PET-MAD, 6 runs (105 atoms): 2,130 to 2,552 s each on 4 vCPUs (AMD EPYC).", "r²SCAN relaxation of the glass in our DFT code, 6 runs (105 atoms): 150 to 435 s each on 16 vCPUs (AMD EPYC, Intel Xeon).", "levels of the glass in our DFT code, once with HSE06 and twice with dielectric-dependent PBE0, 6 runs (105 atoms): 235 to 330 s each on 16 vCPUs (AMD EPYC).", "melt and quench of the insulator on the channel with PET-MAD, 10 runs (280 atoms): 670 to 3,869 s each on 16 vCPUs (AMD EPYC, Intel Xeon).", "r²SCAN relaxation of the stack in our DFT code, 10 runs (376 atoms): 255 to 521 s each on 16 vCPUs (AMD EPYC, Intel Xeon)."]}